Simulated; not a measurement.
{"formula": "ZrMn2Ni9", "space_group": "P4/mmm", "property": "magnetic moments under pressure", "method": {"name": "r²SCAN, from cells of slightly less and more volume with the shape and atoms relaxed, at 0 K", "program": "dft", "known_error": "In our tests of r²SCAN on three strongly magnetic metals, the net moment's fall with pressure was within 12% of the measured one in two of them, but three times too small in YFe₂, and in 29 crystals whose d ln m/d ln V was 1 or more, another meta-GGA found no magnetic order in half, and typically differed by a factor of two in the rest."}, "notes": ["The remaining notes are on the crystal's structure and ground state.", "r²SCAN can give a metal moments that are too large, or that the real one lacks, and can choose the wrong order."], "values": {"log_moment_slope_with_log_volume": 0.82, "hydrostatic_bulk_modulus_GPa": 182}, "structure": {"cell": {"a": 3.622, "c": 10.771}, "sites": [["Zr", "1a", 0, 0, 0], ["Mn", "2g", 0, 0, 0.3406], ["Ni", "1c", 0.5, 0.5, 0], ["Ni", "2e", 0, 0.5, 0.5], ["Ni", "2h", 0.5, 0.5, 0.3375], ["Ni", "4i", 0, 0.5, 0.1776]], "relaxed_in": "r²SCAN", "starting_structure": "a calculated one from the Alexandria database"}, "ground_state": {"method": "r²SCAN", "program": "dft", "energy_above_hull_meV_per_atom": 37, "magnetic_order": "ferromagnetic"}, "notes_on_the_results": {"notes": ["With 2% less and more volume (steps of 0.02 in ln V), and the shape and atoms relaxed, in the same magnetic order, the pressure changes by +3.81 and −3.47 GPa, which is a bulk modulus of 182 GPa. Each 1% of volume changes a by 0.33% and c by 0.33%.", "The integral of the spin density's size, which is 1.14 μB per atom, changes by −1.63% when squeezed and by +1.63% when stretched, so d ln m/d ln V is 0.82. The net moment changes by −0.149 and +0.148 μB per formula unit."]}, "run_times": {"this_property": ["r²SCAN relaxation in a fixed cell, 5 runs (12 atoms, 588 k-points, spin-polarised): from 18 s (1 step) to 56 s (3 steps) on 16 vCPUs, summing to 3.0 min."]}}